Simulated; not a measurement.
{"formula": "LiSnSbS4", "space_group": "Imma", "property": "effective masses", "method": {"name": "r²SCAN without spin–orbit coupling or phonons, as the bare bands' conductivity masses, averaged over each edge's carriers at 300 K", "program": "The DFT code and BoltzTraP2 26.3.1"}, "notes": ["A carrier's mass is the harmonic mean over directions.", "The distance to the next band is the least at one k-point, among the states within 0.1 eV of the edge.", "Coordinates of k are in the reciprocal axes of the conventional cell."], "caution": "Some of these results are doubtful; see the notes after them.", "structure": {"cell": {"a": 7.618, "b": 7.829, "c": 10.95}, "sites": [["Li", "4e", 0, 0.25, 0.618], ["Sn", "4c", 0.25, 0.25, 0.25], ["Sb", "4a", 0, 0, 0], ["S", "8h", 0, 0.0224, 0.2517], ["S", "8i", 0.2497, 0.25, 0.0178]], "relaxed_in": "r²SCAN", "starting_structure": "a calculated one from the Alexandria database"}, "values": {"electron_mass_mₑ": 0.5, "electron_masses_by_direction_mₑ": {"along c": 0.39, "along b": 0.55, "along a": 0.6}, "electron_density_of_states_mass_mₑ": 0.51, "effective_density_of_conduction_states_at_300_K_per_cm3": 9.1e+18, "conduction_bottom_at": "Γ", "distance_to_the_next_conduction_band_eV": 0.1, "hole_mass_mₑ": 1.1, "hole_masses_by_direction_mₑ": {"along c": 0.54, "along b": 1.8, "along a": 2.2}, "hole_density_of_states_mass_mₑ": 1.5, "effective_density_of_valence_states_at_300_K_per_cm3": 4.8e+19, "valence_top_at": "zone-boundary point k = (0, 0, 1)", "distance_to_the_next_valence_band_eV": 0.06}, "ground_state": {"method": "r²SCAN", "program": "dft", "energy_above_hull_meV_per_atom": 40, "magnetic_order": "none"}, "notes_on_the_results": {"notes": ["The gap of these bands, 0.13 eV, is well under HSE06's with spin–orbit coupling, 0.59, so their edges may be other states than the real ones, or have other shapes.", "The remaining notes are on the crystal's structure and ground state.", "In r²SCAN, a gap as narrow as this crystal's is often half the real one, or less."], "on_the_method": {"known_error": "These bands' gap is far from HSE06's, which our tests don't cover, and a light band's mass can then be off by a factor of two or more."}}, "run_times": {"this_property": ["r²SCAN single point with band energies, 6 runs (14 atoms, 4×4×4 k-mesh): from 5 s (bands at 38 k-points) to 22 s (bands at 320 k-points) on 16 vCPUs, summing to 83 s.", "BoltzTraP2, band interpolation and Boltzmann transport (14 atoms, 4 bands, 555 irreducible k-points): 16 s on 4 vCPUs (Intel Xeon).", "Together these used 23 vCPU-minutes."]}}